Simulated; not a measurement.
{"formula": "Ni2VSn", "space_group": "Fm-3m", "property": "relaxed structure and ground state", "method": {"name": "PBE", "program": "VASP 6.6.1", "in_general": "The crystal is relaxed with density functional theory in VASP, a plane-wave PAW code, using PBE, a GGA functional, with spin. DFT starts from a learned potential's guess (PET-MAD or PET-OMat) where that lies near the starting structure, and from the starting structure too where the guess goes far. A few collinear magnetic orders are tried wherever a moment survives, and the relaxation keeps the starting symmetry unless such an order lowers it. All this is at 0 K, for perfectly ordered crystals, without zero-point energy, spin–orbit coupling, a Hubbard U or long-range dispersion forces. VASP gives the energies, forces and stresses, and our own optimiser moves the atoms and the cell, with the stress corrected for the finite cutoff."}, "values": {"volume_Å3_per_atom": 13.9, "density_g_per_cm3": 8.57, "formation_energy_eV_per_atom": -0.114, "band_gap_eV": 0.0, "magnetic_order": "antiferromagnetic", "net_spin_moment_μB_per_formula_unit": 0.0, "largest_atomic_spin_moment_μB": 1.13}, "structure": {"cell": {"a": 6.059}, "sites": [["Ni", "8c", 0.25, 0.25, 0.25], ["V", "4a", 0, 0, 0], ["Sn", "4b", 0.5, 0.5, 0.5]], "relaxed_in": "PBE", "starting_structure": "a measured one from the Crystallography Open Database", "before_relaxation": {"space_group": "Fm-3m", "cell": {"a": 6.035}, "sites": [["Ni", "8c", 0.25, 0.25, 0.25], ["V", "4a", 0, 0, 0], ["Sn", "4b", 0.5, 0.5, 0.5]]}}, "measured": ["Measured at an unlisted temperature: a = 6.035 Å (Dopovidi Akademii Nauk Ukrains'koi RSR, page 1606, 1963; COD 1522212). The relaxed volume is 1.2% larger."], "notes_on_the_results": {"notes": ["Relaxed Ni₂VSn: space group Fm-3m, 4 atoms in the primitive cell, 13.90 Å³ per atom, 8.57 g/cm³", "Neighbours: Ni has 4 Sn at 2.62 Å, 4 V at 2.62 Å and 6 Ni at 3.03 Å. V has 8 Ni at 2.62 Å and 6 Sn at 3.03 Å. Sn has 8 Ni at 2.62 Å and 6 V at 3.03 Å.", "Formation energy: −0.114 eV per atom, from ferromagnetic fcc Ni (space group Fm-3m), bcc V (space group Im-3m) and grey Sn (space group Fd-3m).", "Magnetism: antiferromagnetic, with no net moment. Spins are opposed in half of the V–V pairs at 4.28 Å and in all at 6.06 Å. The spins form alternating (111) layers, 3.5 Å apart. The moments within atomic spheres, whose radii are about 0.4 of each atom's shortest bond and so grow with it, are Ni ±0.06, V ±1.13 μB.", "This is the lowest state found from five collinear starts. On the structure relaxed from parallel spins, rougher runs with fewer k-points give the states these energies in meV per V, by the share of V–V pairs that are opposed: this order (half at 4.28 Å and all at 6.05 Å), −20; 2/3 at 4.28 Å and 1/3 at 6.05 Å, −15.2; 2/3 at 4.28 Å and none at 6.05 Å, −5.5; parallel (0.8 μB on V), 0. With each relaxed and with the full k-points, this state lies 20 meV per V below parallel spins.", "This order strains the crystal by up to 0.5% and shifts atoms by up to 0.03 Å, which is averaged out in the structure above.", "Band gap (PBE): none, so it is a metal. The density of states at the Fermi level, averaged over about 0.1 eV, is 1.22 per eV per atom."]}, "run_times": {"this_calculation": ["VASP, PBE single point, 9 runs: from 16 s (4 atoms, 5×5×5 k-mesh, spin-polarised, light settings) to 13 min (8 atoms, 1,372 k-points, spin-polarised) on 16 vCPUs, summing to 19 min.", "VASP, PBE single point (16 atoms, 128 k-points, spin-polarised, light settings): 6.6 min on 32 vCPUs (Intel Xeon).", "The learned potential PET-OMat, finite-difference Hessian to precondition DFT's relaxation, 4 runs: from 7 s (8 atoms) to 8 s (4 atoms) on 4 vCPUs (AMD EPYC), summing to 31 s.", "VASP, PBE relaxation, 4 runs (spin-polarised): from 61 s (4 atoms, 7×7×7 k-mesh, 2 steps) to 3.7 min (8 atoms, 196 k-points, 2 steps) on 16 vCPUs, summing to 8.2 min.", "VASP, PBE single point with band energies (8 atoms, 1,372 k-points, bands at 98 k-points, spin-polarised): 12 min on 16 vCPUs (AMD EPYC).", "Together these used 14 vCPU-hours."]}}